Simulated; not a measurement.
{"formula": "La2CuTiSe5", "space_group": "Cmc2_1", "property": "magnetic ground state among collinear orders", "method": {"name": "r²SCAN", "program": "dft", "known_error": "On insulators without a U in our tests, it told rightly whether a magnet has a net moment or is an antiferromagnet in 124 of 135, missed measured ordered moments by 0.4 μB on average, and gave an order to 9 of 22 that really have none. Its competing phases and elements may have used any of our builds. Put on one zero, their energies agreed within 0.13 meV per atom in nine of ten, but about one magnetic run in fifty ended in another state."}, "notes": ["The moments are spins alone, and a site's is that within a sphere whose radius is about 0.4 of its atom's shortest bond.", "A label such as Se1 counts that element's sites, in the structure's order."], "caution": "Some of these results are doubtful; see the notes after them.", "structure": {"cell": {"a": 4.068, "b": 17.405, "c": 11.926}, "sites": [["La", "4a", 0, 0.1169, 0], ["La", "4a", 0, 0.1266, 0.3851], ["Cu", "4a", 0, 0.4303, 0.2499], ["Ti", "4a", 0, 0.1893, 0.6825], ["Se", "4a", 0, 0.0493, 0.6468], ["Se", "4a", 0, 0.2919, 0.0348], ["Se", "4a", 0, 0.3038, 0.333], ["Se", "4a", 0, 0.3475, 0.6894], ["Se", "4a", 0, 0.499, 0.9215]], "relaxed_in": "r²SCAN", "starting_structure": "a calculated one from the Alexandria database"}, "values": {"magnetic_order": "antiferromagnetic", "kind_of_order_is_decided_in_this_method": true, "net_moment_μB_per_formula_unit": 0.0, "site_moments_μB": {"Ti": [0.76, -0.76], "Se1": [0.03, -0.03]}, "list_of_orders": [{"order": "the ground state's order (spins opposed in all of the Ti–Ti pairs at 4.08 Å, half at 6.64 Å and none at 8.89 Å)", "energy_meV_per_magnetic_atom": -16.4}, {"order": "spins opposed in all of the Ti–Ti pairs at 4.08 Å, half at 6.64 Å and half at 8.89 Å", "energy_meV_per_magnetic_atom": -16.2}, {"order": "spins opposed in all of the Ti–Ti pairs at 4.08 Å, half at 6.64 Å and all at 8.89 Å", "energy_meV_per_magnetic_atom": -16.0}, {"order": "spins opposed in none of the Ti–Ti pairs at 4.08 Å, all at 6.64 Å and none at 8.89 Å", "energy_meV_per_magnetic_atom": -2.3}, {"order": "parallel spins", "energy_meV_per_magnetic_atom": 0}]}, "ground_state": {"method": "r²SCAN", "program": "dft", "energy_above_hull_meV_per_atom": 16}, "notes_on_the_results": {"notes": ["By their coarse meshes of k-points, the list's energies can be several meV off.", "Spins are opposed in all of the Ti–Ti pairs at 4.07 Å. The spins form (110) layers 1.5 to 2.5 Å apart, two up and two down.", "This is the lowest state found from nine collinear starts. The list's distances and energies, per Ti, are from rougher runs with fewer k-points, on the structure relaxed from parallel spins. With the two compared states relaxed and with the full k-points, this state lies 18.4 meV per Ti below parallel spins. The list leaves out further states, from −2.0 up.", "Without a U, the gap in r²SCAN of a compound with moments on an open d shell can be several times too narrow."]}}